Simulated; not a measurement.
{"formula": "Ca2SnI6", "space_group": "P-31m", "property": "electric field gradients and quadrupole couplings", "method": {"name": "r²SCAN+rVV10", "program": "dft", "known_error": "In our tests on 74 crystals, 83 quadrupole couplings of various elements lay typically 10% from the measured ones, and within 25% four times in five, though small ones can be far off."}, "notes": ["The gradients are for atoms at rest. Vzz is the tensor's principal value of largest size. A coupling is the size of eQVzz/h, for the isotope's tabulated quadrupole moment Q (Stone, IAEA, INDC(NDS)-0833, 2021).", "Spin–orbit coupling is left out, which can move the gradients at and beside Sn and I. In our tests it moved some heavy elements' by next to nothing, and Bi's in Bi₂Se₃ by over half.", "The remaining notes are on the crystal's structure and ground state.", "The gap of a halide in r²SCAN+rVV10 is typically 25 to 35% too narrow, by our tests.", "With spin–orbit coupling a gap in r²SCAN+rVV10 is usually too narrow, so it needn't be nearer the real one than the gap without."], "values": {"sites": {"Ca": {"Vzz_1e21_V_per_m2": 0.151, "asymmetry": 0.0, "isotope": "43Ca", "quadrupole_coupling_size_MHz": 0.149, "highest_NQR_line_MHz": 0.032}, "Sn": {"Vzz_1e21_V_per_m2": 0.33, "asymmetry": 0.0}, "I": {"Vzz_1e21_V_per_m2": 12.4, "asymmetry": 0.2, "Vzz_axis": "towards a neighbouring Sn", "isotope": "127I", "quadrupole_coupling_size_MHz": 206, "highest_NQR_line_MHz": 61.2}}}, "structure": {"cell": {"a": 7.774, "c": 6.957}, "sites": [["Ca", "2c", "1/3", "2/3", 0], ["Sn", "1a", 0, 0, 0], ["I", "6k", 0.3384, 0, 0.2565]], "relaxed_in": "r²SCAN+rVV10", "starting_structure": "a calculated one from the Alexandria database"}, "ground_state": {"method": "r²SCAN+rVV10", "program": "dft", "energy_above_hull_meV_per_atom": 0, "magnetic_order": "none"}, "notes_on_the_results": {"notes": ["By Löwdin's projections, I's p orbital along the axis of Vzz holds 1.71 electrons, and the two across it 1.83 each on average. These counts move charge from anions to cations, so they compare only between sites with like neighbours, and to about 0.03 electron. In our tests an imbalance of under 0.2 electron followed the gradient poorly."]}, "run_times": {"this_property": ["r²SCAN+rVV10 single point with electric field gradients (9 atoms, 150 k-points): 28 s on 4 vCPUs (Intel Xeon).", "r²SCAN+rVV10 single point (9 atoms, 150 k-points): 44 s on 4 vCPUs (Intel Xeon).", "Together these used 4.8 vCPU-minutes."]}}